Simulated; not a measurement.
{"material": "amorphous SiO₂/largely crystalline HfO₂ with an oxide layer of 75% Al and 25% Eu", "family": "dipole layers between amorphous silica and largely crystalline hafnia", "design": {"dopant": "Eu", "codopant": "Al", "share": 75}, "added_cations_1e14_per_cm2": {"Al": 5.44, "Eu": 1.81}, "method": "Learned potentials made this structure. NEP89 quenched the two films, and PET-MAD relaxed them, and then, with every mass set to 25 u, melted the middle of the stack at 5000 K, held it at 3200 K for 4.5 ps, cooled it to 1400 K in 9 ps and then to 100 K, and relaxed it. r²SCAN in VASP at 420 eV (PAW, Γ point, dipole correction) then relaxed it for up to 12 steps, towards 0.12 eV/Å. Atoms tagged 0 stayed where the potentials put them, and those tagged 2 moved as one body. A threshold shift is the vacuum step of a blank, which is the same stack with a layer of HfO₂, less this stack's. The learned potential is poor for open 4f shells, so it melted Y in place of Eu, and only the DFT relaxation tells the two apart. There Eu is trivalent, with its 4f electrons held in the core, so their levels are left out of the gap. Our DFT code has no PAW file of Eu, Gd or Yb with 4f in the core, so VASP calculated these cells. The undoped ones are our DFT code's.", "check_against_measurements": "This method missed its check: for six elements, differences between mean shifts were 0.32 V off, where 0.25 was allowed and predicting no change gives 0.44. That supports a large change's direction, and not its size. The other quantities are unchecked. Measured with Al alone, in other stacks: +40 mV for each 10¹⁴/cm² (Suarez-Segovia et al., IEEE Electron Device Letters), and +0.12 V for 0.56 nm of its oxide (Zheng et al., IEEE Transactions on Electron Devices, 2022). No measured shift was compared for Eu.", "limits": "There is no silicon channel, gate metal or fixed charge, and the layer was put at the interface by hand. The potentials have no explicit long-range electrostatics. PET-MAD's energies favour large dipoles more than r²SCAN's do, so it probably exaggerates differences between layers. The slab's free faces can set its gap. The melt's height is fixed by an assumed volume for each oxide, which the added thickness mostly repeats.", "note": "This is one small glass. Its step scatters from glass to glass by 0.6 to 1.2 V, depending on the layer, so only the mean of many is a prediction. A state's shares are of its weight inside VASP's PAW spheres, and another division would give other shares.", "zero_of_the_shifts": "The blank only adds HfO₂ to HfO₂, which should shift nothing, yet its vacuum step lies 0.26 ± 0.05 V from that of the stack with no layer, for an unknown cause. So the zero of these shifts is unsure by about that much, and those from the blank were mostly more negative than the measured ones.", "threshold_shift_of_all_cells_V": {"mean": 0.061, "standard_error": 0.088, "cells": 125, "mean_from_the_stack_with_no_layer": 0.329}, "r2SCAN": {"vacuum_step_hafnia_less_silica_eV": -1.664, "slab_gap_eV": 4.188, "highest_filled_state_shares": {"Si": 0.01, "O": 0.98, "Hf": 0.0, "Eu": 0.01, "Al": 0.0}, "lowest_empty_state_shares": {"Si": 0.0, "O": 0.14, "Hf": 0.85, "Eu": 0.0, "Al": 0.0}, "threshold_shift_V": 0.245, "largest_force_left_eV_per_angstrom": 0.11, "dopants": {"Al": {"effective_coordination_number": 3.93, "oxygen_bond_angstrom": 1.77, "share_of_its_oxygens_on_Si": 0.55, "share_of_its_oxygens_on_Hf": 0.4}, "Eu": {"effective_coordination_number": 5.82, "oxygen_bond_angstrom": 2.343, "share_of_its_oxygens_on_Si": 0.54, "share_of_its_oxygens_on_Hf": 0.38}}, "Si_O_Si_bridges": 40, "oxygens_on_one_Si": 16, "O_O_bonds": 0}, "structure_from_the_learned_potentials": {"cell_angstrom": [10.5, 10.5, 29.0], "elements": "Si O O Si Si Si Si O O Si Si O Si O O O O O O Si O O Si O O O O Si O Si O Si O O O O O O Si O O O Si O Si O Si Si O Si O Si Si O O Si O O O O O O O Si O Si O O O O O O O O O Hf Hf Hf O O O Hf O Hf O Hf O Hf Hf Hf O O O Hf O O Hf Hf O O Hf Hf O O O Hf O O Hf O O Hf O O O O O Hf Hf O O Hf O O Hf O O Hf Hf O O O O O O O O O O O Hf O O O O Eu O O O Al O Al O O O Eu O Al O Al O Al Al O", "tags": "00011000001101010111011001100101111101110100111110001101111001001010101012121222221222212211211211212121112211121121212211221222211121121121112211111111111111111111", "positions_angstrom": [[0.76, 0.581, 6.041], [4.452, 4.374, 8.207], [8.65, 3.185, 6.93], [9.011, 3.044, 16.653], [9.926, 4.558, 10.696], [4.683, 7.5, 6.741], [5.706, 1.906, 6.134], [0.191, 9.733, 6.748], [2.17, 0.05, 5.389], [8.631, 1.666, 6.341], [6.309, 5.985, 10.494], [4.728, 6.38, 10.231], [9.533, 9.768, 7.89], [7.155, 8.705, 14.324], [4.379, 6.017, 6.128], [0.578, 3.572, 11.237], [1.183, 1.844, 6.966], [1.334, 0.392, 11.189], [8.653, 4.374, 11.709], [8.842, 1.091, 12.864], [5.341, 3.475, 5.869], [5.453, 10.248, 9.732], [7.26, 3.585, 11.908], [3.704, 10.429, 7.644], [3.813, 7.754, 8.097], [3.63, 8.69, 10.631], [10.339, 6.1, 10.874], [9.352, 4.511, 7.534], [2.787, 3.875, 6.23], [0.804, 3.059, 12.779], [4.206, 8.718, 5.75], [5.721, 8.964, 15.044], [10.186, 9.871, 9.37], [6.229, 3.901, 13.17], [8.485, 0.516, 14.314], [5.95, 9.173, 11.919], [7.197, 1.58, 5.591], [6.457, 6.455, 12.048], [3.557, 3.418, 9.337], [6.388, 4.338, 10.667], [8.646, 0.603, 7.584], [2.173, 2.164, 12.895], [1.56, 3.396, 7.178], [2.054, 3.38, 8.723], [3.584, 7.423, 9.641], [0.808, 4.317, 13.775], [1.168, 6.966, 11.104], [2.35, 0.596, 12.456], [2.078, 6.872, 9.757], [7.62, 7.162, 7.889], [9.89, 1.242, 5.348], [4.726, 0.668, 8.674], [4.735, 9.783, 11.136], [1.968, 10.056, 13.633], [8.622, 8.436, 7.886], [0.076, 9.909, 10.942], [7.214, 6.724, 9.411], [3.888, 0.38, 11.96], [3.943, 1.84, 9.49], [9.582, 4.357, 9.13], [0.354, 4.46, 6.899], [0.582, 8.437, 11.436], [4.675, 0.869, 5.414], [4.265, 4.461, 6.583], [9.297, 10.42, 11.812], [3.661, 10.243, 6.019], [3.554, 4.013, 10.807], [8.454, 5.859, 7.305], [2.139, 6.342, 12.258], [5.608, 1.663, 7.751], [7.641, 2.01, 12.126], [6.298, 7.531, 7.002], [4.924, 5.094, 20.011], [6.601, 1.575, 23.65], [0.073, 9.305, 15.799], [5.162, 1.574, 22.124], [6.069, 1.677, 18.071], [10.418, 5.069, 22.12], [6.275, 10.323, 21.837], [9.045, 5.068, 23.588], [3.749, 6.829, 21.644], [10.413, 1.573, 22.121], [9.666, 1.559, 16.578], [5.16, 8.575, 22.13], [3.747, 10.327, 21.642], [7.748, 10.322, 23.222], [9.007, 3.314, 21.636], [3.569, 6.937, 19.518], [7.751, 6.821, 23.222], [7.751, 3.318, 23.22], [8.159, 9.861, 17.192], [2.401, 5.191, 19.879], [3.789, 8.579, 23.602], [1.034, 5.184, 18.428], [4.779, 6.594, 18.022], [9.001, 6.824, 21.637], [3.721, 10.303, 19.581], [9.052, 10.256, 19.422], [1.349, 8.574, 23.649], [10.171, 5.022, 19.966], [2.498, 6.824, 23.226], [8.796, 3.288, 19.567], [6.284, 3.322, 21.829], [0.258, 10.272, 18.267], [7.696, 1.416, 19.312], [3.541, 3.362, 19.547], [1.034, 3.321, 21.829], [6.606, 5.07, 23.65], [1.086, 1.692, 17.95], [5.035, 3.38, 18.173], [2.134, 3.525, 18.009], [2.5, 3.321, 23.223], [7.554, 6.724, 17.837], [2.425, 8.762, 19.123], [1.027, 6.823, 21.836], [4.797, 8.584, 20.044], [1.025, 10.324, 21.836], [8.82, 6.873, 19.498], [2.496, 10.325, 23.226], [9.041, 8.574, 23.592], [6.094, 1.959, 16.075], [6.536, 3.599, 15.168], [3.791, 1.574, 23.598], [3.756, 3.32, 21.64], [6.173, 5.195, 18.251], [6.276, 6.824, 21.838], [1.354, 5.071, 23.649], [10.412, 8.574, 22.122], [5.167, 5.071, 22.125], [2.669, 8.942, 16.267], [5.8, 5.088, 16.151], [10.106, 8.518, 20.029], [8.997, 10.324, 21.635], [7.667, 5.006, 19.688], [4.959, 1.563, 19.981], [6.601, 8.573, 23.652], [2.449, 1.453, 19.459], [4.659, 0.181, 17.79], [1.348, 1.577, 23.65], [10.177, 1.73, 19.876], [1.026, 8.476, 17.648], [10.082, 2.082, 13.132], [3.794, 5.072, 23.594], [9.041, 1.568, 23.595], [2.302, 1.068, 16.601], [3.914, 6.706, 15.946], [3.423, 5.22, 14.35], [7.68, 3.301, 17.656], [5.756, 8.429, 16.573], [7.145, 8.445, 17.639], [8.527, 3.701, 15.288], [3.639, 10.486, 16.289], [4.799, 10.27, 15.004], [10.11, 3.657, 17.738], [10.273, 6.872, 18.019], [4.269, 5.136, 12.359], [1.563, 7.15, 14.844], [9.17, 10.435, 15.818], [7.674, 8.691, 19.36], [1.505, 8.902, 14.818], [4.928, 7.72, 14.175], [1.782, 5.727, 13.898], [6.337, 7.918, 12.983], [2.264, 6.625, 17.695]]}, "structure_after_r2SCAN": {"cell_angstrom": [10.5, 10.5, 29.0], "elements": "Si O O Si Si Si Si O O Si Si O Si O O O O O O Si O O Si O O O O Si O Si O Si O O O O O O Si O O O Si O Si O Si Si O Si O Si Si O O Si O O O O O O O Si O Si O O O O O O O O O Hf Hf Hf O O O Hf O Hf O Hf O Hf Hf Hf O O O Hf O O Hf Hf O O Hf Hf O O O Hf O O Hf O O Hf O O O O O Hf Hf O O Hf O O Hf O O Hf Hf O O O O O O O O O O O Hf O O O O Eu O O O Al O Al O O O Eu O Al O Al O Al Al O", "tags": "00011000001101010111011001100101111101110100111110001101111001001010101012121222221222212211211211212121112211121121212211221222211121121121112211111111111111111111", "positions_angstrom": [[0.76, 0.581, 6.041], [4.452, 4.374, 8.207], [8.65, 3.185, 6.93], [9.026, 3.127, 16.623], [9.949, 4.538, 10.688], [4.683, 7.5, 6.741], [5.706, 1.906, 6.134], [0.191, 9.733, 6.748], [2.17, 0.05, 5.389], [8.631, 1.666, 6.341], [6.332, 5.99, 10.495], [4.757, 6.38, 10.217], [9.533, 9.768, 7.89], [7.176, 8.767, 14.312], [4.379, 6.017, 6.128], [0.595, 3.538, 11.213], [1.183, 1.844, 6.966], [1.367, 0.376, 11.179], [8.678, 4.365, 11.704], [8.862, 1.096, 12.842], [5.341, 3.475, 5.869], [5.457, 10.243, 9.722], [7.288, 3.575, 11.89], [3.704, 10.429, 7.644], [3.813, 7.754, 8.097], [3.66, 8.666, 10.643], [10.365, 6.075, 10.887], [9.352, 4.511, 7.534], [2.787, 3.875, 6.23], [0.832, 3.052, 12.762], [4.206, 8.718, 5.75], [5.732, 9.028, 15.015], [10.198, 9.89, 9.36], [6.285, 3.894, 13.174], [8.499, 0.558, 14.308], [5.998, 9.17, 11.888], [7.197, 1.58, 5.591], [6.503, 6.466, 12.05], [3.559, 3.417, 9.332], [6.407, 4.34, 10.668], [8.646, 0.603, 7.584], [2.196, 2.153, 12.896], [1.56, 3.396, 7.178], [2.054, 3.38, 8.723], [3.601, 7.411, 9.639], [0.83, 4.326, 13.739], [1.183, 6.959, 11.097], [2.37, 0.584, 12.454], [2.101, 6.846, 9.757], [7.62, 7.162, 7.889], [9.89, 1.242, 5.348], [4.726, 0.668, 8.674], [4.762, 9.77, 11.131], [1.954, 10.061, 13.636], [8.622, 8.436, 7.886], [0.099, 9.908, 10.924], [7.236, 6.726, 9.413], [3.91, 0.353, 11.971], [3.953, 1.842, 9.495], [9.582, 4.357, 9.13], [0.354, 4.46, 6.899], [0.584, 8.428, 11.395], [4.675, 0.869, 5.414], [4.265, 4.461, 6.583], [9.33, 10.412, 11.816], [3.661, 10.243, 6.019], [3.558, 4.02, 10.8], [8.454, 5.859, 7.305], [2.146, 6.375, 12.272], [5.608, 1.663, 7.751], [7.663, 1.996, 12.078], [6.298, 7.531, 7.002], [4.947, 5.176, 19.969], [6.614, 1.677, 23.585], [0.048, 9.342, 15.829], [5.176, 1.676, 22.059], [6.077, 1.751, 18.047], [10.431, 5.171, 22.055], [6.288, 10.424, 21.772], [9.059, 5.17, 23.523], [3.762, 6.931, 21.58], [10.426, 1.675, 22.056], [9.685, 1.641, 16.555], [5.173, 8.677, 22.065], [3.76, 10.429, 21.576], [7.761, 10.424, 23.157], [9.02, 3.415, 21.572], [3.576, 7.041, 19.479], [7.764, 6.923, 23.157], [7.764, 3.42, 23.155], [8.158, 9.975, 17.2], [2.429, 5.278, 19.844], [3.803, 8.681, 23.537], [1.048, 5.273, 18.417], [4.788, 6.664, 18.004], [9.014, 6.925, 21.572], [3.73, 10.396, 19.535], [9.059, 10.364, 19.373], [1.362, 8.676, 23.584], [10.188, 5.117, 19.931], [2.511, 6.925, 23.161], [8.812, 3.381, 19.521], [6.297, 3.424, 21.764], [0.275, 10.391, 18.247], [7.712, 1.507, 19.288], [3.558, 3.456, 19.498], [1.048, 3.423, 21.764], [6.62, 5.172, 23.585], [1.108, 1.787, 17.9], [5.054, 3.456, 18.147], [2.135, 3.621, 17.993], [2.513, 3.423, 23.158], [7.527, 6.834, 17.833], [2.439, 8.87, 19.119], [1.04, 6.925, 21.771], [4.816, 8.682, 19.986], [1.038, 10.426, 21.77], [8.82, 6.958, 19.451], [2.509, 10.426, 23.161], [9.055, 8.675, 23.527], [6.108, 2.018, 16.06], [6.561, 3.646, 15.161], [3.804, 1.676, 23.533], [3.769, 3.422, 21.576], [6.183, 5.28, 18.216], [6.289, 6.926, 21.773], [1.367, 5.173, 23.584], [10.425, 8.676, 22.057], [5.18, 5.173, 22.06], [2.639, 9.026, 16.285], [5.839, 5.138, 16.137], [10.138, 8.612, 19.949], [9.01, 10.426, 21.57], [7.69, 5.086, 19.632], [4.974, 1.65, 19.938], [6.615, 8.674, 23.587], [2.472, 1.539, 19.39], [4.654, 0.278, 17.747], [1.362, 1.679, 23.586], [10.193, 1.846, 19.832], [0.997, 8.564, 17.696], [10.102, 2.084, 13.114], [3.808, 5.174, 23.529], [9.054, 1.67, 23.53], [2.308, 1.161, 16.554], [3.885, 6.782, 15.931], [3.387, 5.232, 14.387], [7.694, 3.363, 17.626], [5.768, 8.524, 16.555], [7.137, 8.557, 17.639], [8.539, 3.779, 15.256], [3.628, 10.557, 16.251], [4.778, 10.314, 14.962], [10.114, 3.768, 17.694], [10.258, 6.943, 17.995], [4.3, 5.134, 12.39], [1.555, 7.191, 14.841], [9.179, 10.514, 15.821], [7.702, 8.787, 19.347], [1.478, 8.942, 14.846], [4.965, 7.768, 14.138], [1.765, 5.759, 13.896], [6.388, 7.94, 12.974], [2.244, 6.753, 17.732]]}, "run_times": ["melt and quench of 2 cells with the learned potential PET-MAD, 64 runs (164 atoms): 3,118 to 6,490 s each on 4 vCPUs (AMD EPYC).", "r²SCAN relaxation in VASP, 128 runs (164 atoms): 824 to 10,440 s each on 16 vCPUs (AMD EPYC, Intel Xeon).", "HSE06 single point in VASP, 4 runs (164 atoms): 1,146 to 2,116 s each on 16 vCPUs (AMD EPYC)."]}